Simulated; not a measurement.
{"formula": "SrHgGeSe4", "space_group": "Ama2", "property": "piezoelectric response", "method": {"name": "r²SCAN+rVV10, from the Berry phases and stresses of strained cells, the Born charges and the vibrations at Γ, at 0 K, with the response to a field in r²SCAN", "program": "dft", "known_error": "In our tests of r²SCAN on three crystals like wurtzite, d₃₃ was 2 to 20% from the measured one, and a soft crystal's coefficients, or those whose electrons' and atoms' parts largely cancel, can be much further off."}, "notes": ["The coefficients are the independent ones of one domain, in Voigt's notation, with x along a and y in the plane of a and b. e is for a held strain, and d for a free crystal. Both change sign in the inverted crystal.", "The values leave out spin–orbit coupling.", "The remaining notes are on the crystal's structure and ground state.", "The gap in r²SCAN+rVV10 is typically 20 to 30% too narrow, by our tests."], "values": {"largest_longitudinal_e_C_per_m2": 0.18, "largest_longitudinal_d_pC_per_N": 3.0, "largest_shear_d_pC_per_N": 6.2, "size_of_hydrostatic_d_pC_per_N": 4.4, "largest_longitudinal_g_mV_m_per_N": 25.9, "largest_thickness_coupling_k2_percent": 0.4, "largest_shear_thickness_coupling_k2_percent": 0.6, "largest_clamped_film_e31f_C_per_m2": 0.16, "largest_harvesting_figure_GPa": 0.21, "e_C_per_m2": {"e15": -0.1, "e24": -0.11, "e31": -0.14, "e32": -0.19, "e33": -0.11}, "d_pC_per_N": {"d15": -6.2, "d24": -4.3, "d31": -1.5, "d32": -2.8, "d33": 0.0}, "elastic_constants_GPa": {"C11": 57.0, "C12": 18.1, "C13": 25.4, "C22": 57.1, "C23": 24.6, "C33": 83.7, "C44": 25.2, "C55": 16.6, "C66": 12.0}}, "structure": {"cell": {"a": 10.827, "b": 10.739, "c": 6.687}, "sites": [["Sr", "4a", 0, 0, 0], ["Hg", "4b", 0.25, 0.1675, 0.4406], ["Ge", "4b", 0.25, 0.2821, 0.9834], ["Se", "4b", 0.25, 0.0896, 0.8022], ["Se", "4b", 0.25, 0.4357, 0.7379], ["Se", "8c", 0.0755, 0.2709, 0.1973]], "relaxed_in": "r²SCAN+rVV10", "starting_structure": "a measured one from the Crystallography Open Database"}, "ground_state": {"method": "r²SCAN+rVV10", "program": "dft", "energy_above_hull_meV_per_atom": 0, "magnetic_order": "none"}, "notes_on_the_results": {"notes": ["The longitudinal e is largest in size along (x, y, z) = (0.00, 0.74, 0.68), at −0.18 C/m². Of that, +0.30 comes from the electrons with the atoms held, and −0.48 from the atoms' shifts.", "A plate's most nearly longitudinal thickness vibration has a coupling k² of up to 0.4%, with the plate's normal along (x, y, z) = (0.57, 0.57, 0.59). Along it, the static permittivity with the cell held is 13.7, and the stiffness against stretching is 62 GPa. A shear thickness vibration's k² is up to 0.6%, with the normal along a. Its motion is along (x, y, z) = (0.00, 0.00, 1.00), with an e of 0.10 C/m² in size and a stiffness at zero field of 16.6 GPa. The static permittivity along that normal is 12.9.", "In a film that its substrate holds in the plane, the transverse coefficient e₃₁,f, which is the charge on its faces for a stretch in the plane, is up to 0.16 C/m² in size, with the film's normal along c. With that normal, e₃₁,f is −0.16 C/m² for a stretch along (x, y, z) = (0.00, 1.00, 0.00), against −0.11 for one across that. Of the −0.16, +0.35 comes from the electrons with the atoms held, and −0.51 from the atoms' shifts. The harvesting figure e₃₁,f²/ε is up to 0.21 GPa, with the normal along c, where the film's relative permittivity is 13.0.", "In size, the largest longitudinal d is 3.0 pC/N, along (x, y, z) = (0.82, 0.00, 0.58). The largest voltage coefficient g of a plate with electrodes on its faces, which is d over the free crystal's permittivity, both along its normal, is 25.9 mV m/N, along (x, y, z) = (0.82, 0.00, 0.58). The largest shear coefficient of any cut is 6.2 pC/N in size, with the field along a, and the shear in a plane that contains the field. The hydrostatic coefficient, which is the polarisation that an equal pressure on all sides gives, is 4.4 pC/N in size. For a field along the polar axis, in whichever sense gives the larger result, the least of the three principal strain coefficients is 0.0 pC/N. That is no further from zero than its error of 0.8 pC/N, so its sign isn't settled."]}, "run_times": {"this_property": ["r²SCAN+rVV10 finite-difference Γ-point phonons with their ground state (14 atoms, 75 k-points): 5.5 min on 16 vCPUs (Intel Xeon).", "r²SCAN DFPT permittivity and Born charges with their ground state (14 atoms, 75 k-points, further k-points of its own for the field's response): 64 s on 16 vCPUs (AMD EPYC).", "r²SCAN+rVV10 single point with Berry-phase polarisation (14 atoms, 108 k-points): 74 s on 4 vCPUs (Intel Xeon).", "r²SCAN+rVV10 single point with Berry-phase polarisation, 6 runs (14 atoms, 108 k-points): 13 to 24 s each on 16 vCPUs, summing to 2.1 min.", "Together these used 2.4 vCPU-hours."]}}